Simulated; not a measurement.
{"material": "β-Al₁.₅In₀.₅O₃/β-Al₀.₅Ga₁.₅O₃ on β-Al₀.₅Ga₁.₅O₃(−201)", "family": "junctions of β-Ga₂O₃'s alloys", "design": {"substrate": "beta-Al0.5Ga1.5O3", "face": "-201", "first": "beta-Al1.5In0.5O3", "second": "beta-Al0.5Ga1.5O3"}, "junction": "β-Al₁.₅In₀.₅O₃/β-Al₀.₅Ga₁.₅O₃ on β-Al₀.₅Ga₁.₅O₃(−201)", "structure": "β-gallia", "substrate": "β-Al₀.₅Ga₁.₅O₃", "face": "(−201)", "method": {"program": "dft", "version": "0.2.0 for most permittivities and relaxations of superlattices", "settings": "PAW at 520 eV. Each layer is relaxed in r²SCAN as a strained bulk crystal. Its band edges are those of a dielectric-dependent hybrid, which is PBE0 with its share of exact exchange set once to the inverse of the layer's electronic permittivity in r²SCAN. r²SCAN adds the shifts from a finer k-mesh and from spin–orbit coupling. The potentials at the atoms of an r²SCAN superlattice line up the two layers, whose middles are held while the interfaces relax, and the barriers are the mean of its two interfaces'."}, "check_against_measurements": {"summary": "The barrier for electrons was compared with 10 measured junctions of β-(Al,Ga)₂O₃ on β-Ga₂O₃ (Bhuiyan et al., 2020, 2021 and 2023; Wakabayashi et al., 2018), each a valence offset from photoemission plus measured gaps, with up to 52% Al, which was rounded to eighths. Its mean error was 0.07 eV in a value and 0.12 eV in a change between two junctions, but nine of the ten come from one laboratory and are uncertain by 0.15 to 0.2 eV, and four are on (100), which isn't offered here since its calculated value depends by up to 0.2 eV on where the alloy's cell is cut. The barrier for holes, on which the type of alignment rests, failed its check, and the face's effect, alloys with In or more Al, other substrates and the gaps are unchecked.", "properties": {"barrier for electrons": {"bar": "met", "least_change_taken_as_resolved": "0.2 eV"}}, "failed": {"barrier for holes": "an error in a change of 0.133 eV, against a bar of 0.06 and 0.125 for predicting no change"}}, "warnings": "An alloy is one small ordered cell, the interfaces are undoped, and the atoms don't vibrate. Whether a layer could be grown, or would relax its strain, separate or take another structure, is untested.", "definitions": "The barrier for electrons is the second layer's conduction edge less the first's, and that for holes is the first's valence edge less the second's. Of the four methods, the last is the result, and the only one that the check against measurements speaks of. The substrate only sets the lattice in the plane. Strain is positive under tension, against a lattice that in an alloy is interpolated linearly between calculated ones.", "barriers_from_the_first_layer_into_the_second_eV": {"r²SCAN": {"electrons": -0.58, "holes": 0.267}, "HSE06": {"electrons": -0.477, "holes": 0.238}, "dielectric-dependent hybrid": {"electrons": -0.575, "holes": 0.028}, "that hybrid with spin–orbit coupling": {"electrons": -0.575, "holes": 0.027}}, "calculated_alignment": "between straddling and staggered, as one barrier is under 0.1 eV", "layers": [{"material": "β-Al₁.₅In₀.₅O₃", "is_an_ordered_model_of_an_alloy": true, "strains_along_the_cell_vectors_in_the_plane_percent": [-1.64, -0.92], "principal_strains_in_the_plane_percent": [-1.64, -0.92], "strain_along_the_growth_percent": 1.5, "mean_bonds_A": {"In–O": 2.128, "Al–O": 1.958, "Al–O in tetrahedra": 1.769}, "electronic_permittivity_r2scan": 3.22, "share_of_exact_exchange": 0.311, "orbitals_of_the_edges_r2scan": {"valence": {"O 2s": 0.005, "O 2p": 0.97, "Al 3p": 0.019}, "conduction": {"O 2s": 0.282, "O 2p": 0.1, "In 5s": 0.315, "In 5p": 0.025, "Al 3s": 0.27, "Al 3p": 0.008}}, "gap_eV": {"r²SCAN": 3.683, "HSE06": 4.742, "dielectric-dependent hybrid": 6.1, "that hybrid with spin–orbit coupling": 6.102}, "structure_before_relaxing_A": {"symbols": ["O", "O", "O", "O", "O", "O", "O", "O", "O", "O", "O", "O", "In", "Al", "In", "Al", "Al", "Al", "Al", "Al"], "cell": [[14.598322, 0.0, 0.0], [0.0, 3.007, 0.0], [3.440227, 0.0, 4.690428]], "positions": [[3.272039, 0.0, 1.017823], [10.5712, 1.5035, 1.017823], [12.946449, 0.0, 1.031894], [5.647288, 1.5035, 1.031894], [8.152428, 0.0, 1.242963], [15.451589, 1.5035, 1.242963], [9.886121, 0.0, 3.447464], [2.58696, 1.5035, 3.447464], [5.0921, 0.0, 3.658534], [12.391261, 1.5035, 3.658534], [14.76651, 0.0, 3.672605], [7.467349, 1.5035, 3.672605], [4.984071, 0.0, 0.028143], [12.283232, 1.5035, 0.028143], [13.054478, 0.0, 4.662285], [5.755317, 1.5035, 4.662285], [14.60896, 0.0, 1.805815], [7.309799, 1.5035, 1.805815], [3.429589, 0.0, 2.884613], [10.72875, 1.5035, 2.884613]]}, "structure_after_relaxing_A": {"symbols": ["O", "O", "O", "O", "O", "O", "O", "O", "O", "O", "O", "O", "In", "Al", "In", "Al", "Al", "Al", "Al", "Al"], "cell": [[14.598322, 0.0, 0.0], [0.0, 3.007, 0.0], [3.402915, 0.0, 4.724171]], "positions": [[3.085346, -0.0, 1.11525], [10.79597, 1.5035, 1.040593], [13.093496, -0.0, 0.910842], [5.655772, 1.5035, 1.216782], [8.006068, 0.0, 1.402652], [15.3824, 1.5035, 1.283427], [9.995169, -0.0, 3.321519], [2.618837, 1.5035, 3.440744], [4.907741, 0.0, 3.813329], [12.345465, 1.5035, 3.507389], [14.915891, 0.0, 3.608921], [7.205267, 1.5035, 3.683578], [4.948279, 0.0, -0.005368], [12.448028, 1.5035, -0.050443], [13.052958, -0.0, 4.729539], [5.55321, 1.5035, 4.774614], [14.630646, 0.0, 1.810172], [7.22292, 1.5035, 1.919157], [3.370592, -0.0, 2.913999], [10.778317, 1.5035, 2.805014]]}}, {"material": "β-Al₀.₅Ga₁.₅O₃", "is_an_ordered_model_of_an_alloy": true, "strains_along_the_cell_vectors_in_the_plane_percent": [0.0, 0.0], "principal_strains_in_the_plane_percent": [0.0, 0.0], "strain_along_the_growth_percent": -0.04, "mean_bonds_A": {"Al–O": 1.941, "Ga–O": 1.99, "Ga–O in tetrahedra": 1.843}, "electronic_permittivity_r2scan": 3.56, "share_of_exact_exchange": 0.281, "orbitals_of_the_edges_r2scan": {"valence": {"O 2p": 0.984, "Ga 3d": 0.011}, "conduction": {"O 2s": 0.307, "O 2p": 0.046, "Al 3s": 0.075, "Ga 4s": 0.559, "Ga 4p": 0.012}}, "gap_eV": {"r²SCAN": 3.37, "HSE06": 4.502, "dielectric-dependent hybrid": 5.553, "that hybrid with spin–orbit coupling": 5.554}, "structure_before_relaxing_A": {"symbols": ["O", "O", "O", "O", "O", "O", "O", "O", "O", "O", "O", "O", "Al", "Ga", "Al", "Ga", "Ga", "Ga", "Ga", "Ga"], "cell": [[14.598322, 0.0, 0.0], [0.0, 3.007, 0.0], [3.398324, 0.0, 4.651937]], "positions": [[3.262946, 0.0, 1.00947], [10.562107, 1.5035, 1.00947], [12.93723, 0.0, 1.023426], [5.638069, 1.5035, 1.023426], [8.141324, 0.0, 1.232763], [15.440485, 1.5035, 1.232763], [9.855323, 0.0, 3.419173], [2.556162, 1.5035, 3.419173], [5.059416, 0.0, 3.62851], [12.358577, 1.5035, 3.62851], [14.7337, 0.0, 3.642466], [7.434539, 1.5035, 3.642466], [4.983819, 0.0, 0.027912], [12.28298, 1.5035, 0.027912], [13.012827, 0.0, 4.624025], [5.713666, 1.5035, 4.624025], [14.592828, 0.0, 1.790996], [7.293667, 1.5035, 1.790996], [3.403818, 0.0, 2.860941], [10.702979, 1.5035, 2.860941]]}, "structure_after_relaxing_A": {"symbols": ["O", "O", "O", "O", "O", "O", "O", "O", "O", "O", "O", "O", "Al", "Ga", "Al", "Ga", "Ga", "Ga", "Ga", "Ga"], "cell": [[14.598322, 0.0, 0.0], [0.0, 3.007, 0.0], [3.409314, 0.0, 4.650172]], "positions": [[3.338374, 0.0, 0.98453], [10.512331, 1.5035, 1.007306], [12.917642, -0.0, 1.042019], [5.651701, 1.5035, 0.962062], [8.175895, 0.0, 1.195284], [15.456874, 1.5035, 1.225825], [9.831742, -0.0, 3.454888], [2.550763, 1.5035, 3.424346], [5.089994, 0.0, 3.608153], [12.355935, 1.5035, 3.68811], [14.669262, -0.0, 3.665642], [7.495305, 1.5035, 3.642866], [5.008278, 0.0, 0.000463], [12.252828, 1.5035, 0.022596], [12.999359, -0.0, 4.649708], [5.754809, 1.5035, 4.627576], [14.579031, -0.0, 1.806134], [7.297231, 1.5035, 1.777911], [3.428606, 0.0, 2.844038], [10.710405, 1.5035, 2.872261]]}}], "superlattice": {"thicknesses_A": {"β-Al₀.₅Ga₁.₅O₃": 14.0, "β-Al₁.₅In₀.₅O₃": 14.2}, "atoms_held": [1, 4, 7, 10, 13, 16, 19, 22, 25, 28, 31, 34, 37, 40, 43, 46, 49, 52, 55, 58, 61, 64, 67, 70, 73, 76, 79, 82, 85, 88, 91, 94, 97, 100, 103, 106, 109, 112, 115, 118], "structure_before_relaxing_A": {"symbols": ["O", "O", "O", "O", "O", "O", "O", "O", "O", "O", "O", "O", "O", "O", "O", "O", "O", "O", "O", "O", "O", "O", "O", "O", "O", "O", "O", "O", "O", "O", "O", "O", "O", "O", "O", "O", "Al", "Al", "Al", "Ga", "Ga", "Ga", "Al", "Al", "Al", "Ga", "Ga", "Ga", "Ga", "Ga", "Ga", "Ga", "Ga", "Ga", "Ga", "Ga", "Ga", "Ga", "Ga", "Ga", "O", "O", "O", "O", "O", "O", "O", "O", "O", "O", "O", "O", "O", "O", "O", "O", "O", "O", "O", "O", "O", "O", "O", "O", "O", "O", "O", "O", "O", "O", "O", "O", "O", "O", "O", "O", "In", "In", "In", "Al", "Al", "Al", "In", "In", "In", "Al", "Al", "Al", "Al", "Al", "Al", "Al", "Al", "Al", "Al", "Al", "Al", "Al", "Al", "Al"], "cell": [[14.598322, 0.0, 0.0], [0.0, 3.007, 0.0], [5.838365, 0.0, 28.123029]], "positions": [[3.338374, 0.0, 0.98453], [6.747688, 0.0, 5.634702], [10.157002, 0.0, 10.284874], [10.512331, 1.5035, 1.007306], [13.921645, 1.5035, 5.657478], [2.732637, 1.5035, 10.30765], [12.917642, 0.0, 1.042019], [1.728634, 0.0, 5.692191], [5.137948, 0.0, 10.342363], [5.651701, 1.5035, 0.962062], [9.061015, 1.5035, 5.612234], [12.470329, 1.5035, 10.262406], [8.175895, 0.0, 1.195284], [11.585209, 0.0, 5.845456], [14.994523, 0.0, 10.495628], [0.858552, 1.5035, 1.225825], [4.267866, 1.5035, 5.875997], [7.67718, 1.5035, 10.526169], [9.831742, 0.0, 3.454888], [13.241056, 0.0, 8.10506], [16.65037, 0.0, 12.755232], [2.550763, 1.5035, 3.424346], [5.960077, 1.5035, 8.074518], [9.369391, 1.5035, 12.72469], [5.089994, 0.0, 3.608153], [8.499308, 0.0, 8.258325], [11.908622, 0.0, 12.908497], [12.355935, 1.5035, 3.68811], [15.765249, 1.5035, 8.338282], [4.576241, 1.5035, 12.988454], [14.669262, 0.0, 3.665642], [3.480254, 0.0, 8.315814], [6.889568, 0.0, 12.965986], [7.495305, 1.5035, 3.642866], [10.904619, 1.5035, 8.293038], [14.313933, 1.5035, 12.94321], [5.008278, 0.0, 0.000463], [8.417592, 0.0, 4.650635], [11.826906, 0.0, 9.300807], [12.252828, 1.5035, 0.022596], [1.06382, 1.5035, 4.672768], [4.473134, 1.5035, 9.32294], [12.999359, 0.0, 4.649708], [16.408673, 0.0, 9.29988], [5.219665, 0.0, 13.950052], [5.754809, 1.5035, 4.627576], [9.164123, 1.5035, 9.277748], [12.573437, 1.5035, 13.92792], [14.579031, 0.0, 1.806134], [3.390023, 0.0, 6.456306], [6.799337, 0.0, 11.106478], [7.297231, 1.5035, 1.777911], [10.706545, 1.5035, 6.428083], [14.115859, 1.5035, 11.078255], [3.428606, 0.0, 2.844038], [6.83792, 0.0, 7.49421], [10.247234, 0.0, 12.144382], [10.710405, 1.5035, 2.872261], [14.119719, 1.5035, 7.522433], [2.930711, 1.5035, 12.172605], [13.313288, 0.0, 15.065766], [16.716203, 0.0, 19.789937], [5.520796, 0.0, 24.514108], [6.42559, 1.5035, 14.991109], [9.828505, 1.5035, 19.71528], [13.23142, 1.5035, 24.439451], [8.723116, 0.0, 14.861358], [12.126031, 0.0, 19.585529], [15.528946, 0.0, 24.3097], [15.883714, 1.5035, 15.167298], [4.688307, 1.5035, 19.891469], [8.091222, 1.5035, 24.61564], [3.635688, 0.0, 15.353168], [7.038603, 0.0, 20.077339], [10.441518, 0.0, 24.80151], [11.01202, 1.5035, 15.233943], [14.414935, 1.5035, 19.958114], [17.81785, 1.5035, 24.682285], [5.624789, 0.0, 17.272035], [9.027704, 0.0, 21.996206], [12.430619, 0.0, 26.720377], [12.846779, 1.5035, 17.39126], [16.249694, 1.5035, 22.115431], [19.652609, 1.5035, 26.839602], [15.135683, 0.0, 17.763845], [18.538598, 0.0, 22.488016], [7.343191, 0.0, 27.212187], [7.975085, 1.5035, 17.457905], [11.378, 1.5035, 22.182076], [14.780915, 1.5035, 26.906247], [10.545511, 0.0, 17.559437], [13.948426, 0.0, 22.283608], [17.351341, 0.0, 27.007779], [17.433209, 1.5035, 17.634094], [6.237802, 1.5035, 22.358265], [9.640717, 1.5035, 27.082436], [15.176221, 0.0, 13.945148], [3.980814, 0.0, 18.669319], [7.383729, 0.0, 23.39349], [8.077648, 1.5035, 13.900073], [11.480563, 1.5035, 18.624244], [14.883478, 1.5035, 23.348415], [8.682578, 0.0, 18.680055], [12.085493, 0.0, 23.404226], [9.650043, 0.0, 0.005368], [15.781152, 1.5035, 18.72513], [19.184067, 1.5035, 23.449301], [2.150295, 1.5035, 0.050443], [10.260266, 0.0, 15.760688], [13.663181, 0.0, 20.484859], [17.066096, 0.0, 25.20903], [17.450862, 1.5035, 15.869673], [6.255455, 1.5035, 20.593844], [9.65837, 1.5035, 25.318015], [13.598534, 0.0, 16.864515], [17.001449, 0.0, 21.588686], [5.806042, 0.0, 26.312857], [6.407937, 1.5035, 16.75553], [9.810852, 1.5035, 21.479701], [13.213767, 1.5035, 26.203872]]}, "structure_after_relaxing_A": {"symbols": ["O", "O", "O", "O", "O", "O", "O", "O", "O", "O", "O", "O", "O", "O", "O", "O", "O", "O", "O", "O", "O", "O", "O", "O", "O", "O", "O", "O", "O", "O", "O", "O", "O", "O", "O", "O", "Al", "Al", "Al", "Ga", "Ga", "Ga", "Al", "Al", "Al", "Ga", "Ga", "Ga", "Ga", "Ga", "Ga", "Ga", "Ga", "Ga", "Ga", "Ga", "Ga", "Ga", "Ga", "Ga", "O", "O", "O", "O", "O", "O", "O", "O", "O", "O", "O", "O", "O", "O", "O", "O", "O", "O", "O", "O", "O", "O", "O", "O", "O", "O", "O", "O", "O", "O", "O", "O", "O", "O", "O", "O", "In", "In", "In", "Al", "Al", "Al", "In", "In", "In", "Al", "Al", "Al", "Al", "Al", "Al", "Al", "Al", "Al", "Al", "Al", "Al", "Al", "Al", "Al"], "cell": [[14.598322, 0.0, 0.0], [0.0, 3.007, 0.0], [5.838365, 0.0, 28.123029]], "positions": [[3.253815, 0.0, 0.925077], [6.747688, 0.0, 5.634702], [10.143891, 0.0, 10.297481], [10.701457, 1.5035, 1.043863], [13.921645, 1.5035, 5.657478], [2.752794, 1.5035, 10.265808], [13.029904, -0.0, 0.941448], [1.728634, 0.0, 5.692191], [5.129879, -0.0, 10.386375], [5.544334, 1.5035, 0.89939], [9.061015, 1.5035, 5.612234], [12.45018, 1.5035, 10.247291], [7.959418, -0.0, 1.294378], [11.585209, 0.0, 5.845456], [14.999749, 0.0, 10.513625], [0.940752, 1.5035, 1.222103], [4.267866, 1.5035, 5.875997], [7.651916, 1.5035, 10.516436], [9.826516, -0.0, 3.436891], [13.241056, 0.0, 8.10506], [16.866846, 0.0, 12.656138], [2.576026, 1.5035, 3.43408], [5.960077, 1.5035, 8.074518], [9.28719, 1.5035, 12.728413], [5.098063, 0.0, 3.564141], [8.499308, 0.0, 8.258325], [11.796361, 0.0, 13.009068], [12.376085, 1.5035, 3.703225], [15.765249, 1.5035, 8.338282], [4.683608, 1.5035, 13.051126], [14.682373, -0.0, 3.653035], [3.480254, 0.0, 8.315814], [6.974127, -0.0, 13.025439], [7.475148, 1.5035, 3.684708], [10.904619, 1.5035, 8.293038], [14.124808, 1.5035, 12.906653], [4.917437, -0.0, -0.05418], [8.417592, 0.0, 4.650635], [11.811196, 0.0, 9.297415], [12.390223, 1.5035, -0.094715], [1.06382, 1.5035, 4.672768], [4.486093, 1.5035, 9.312385], [13.015069, -0.0, 4.653101], [16.408673, 0.0, 9.29988], [5.310506, 0.0, 14.004696], [5.741849, 1.5035, 4.638131], [9.164123, 1.5035, 9.277748], [12.436041, 1.5035, 14.045231], [14.646397, -0.0, 1.778414], [3.390023, 0.0, 6.456306], [6.811548, -0.0, 11.163728], [7.104237, 1.5035, 1.858258], [10.706545, 1.5035, 6.428083], [14.086316, 1.5035, 11.050512], [3.416394, 0.0, 2.786788], [6.83792, 0.0, 7.49421], [10.179867, 0.0, 12.172102], [10.739949, 1.5035, 2.900004], [14.119719, 1.5035, 7.522433], [3.123706, 1.5035, 12.092258], [13.386312, 0.0, 15.119197], [16.716203, 0.0, 19.789937], [5.521565, -0.0, 24.49792], [6.254835, 1.5035, 14.982947], [9.828505, 1.5035, 19.71528], [13.175655, 1.5035, 24.499675], [8.625179, -0.0, 14.947361], [12.126031, 0.0, 19.585529], [15.513332, -0.0, 24.290768], [16.022911, 1.5035, 15.171648], [4.688307, 1.5035, 19.891469], [8.083596, 1.5035, 24.641137], [3.858362, -0.0, 15.260932], [7.038603, 0.0, 20.077339], [10.412025, 0.0, 24.751031], [10.938228, 1.5035, 15.254114], [14.414935, 1.5035, 19.958114], [17.816981, 1.5035, 24.673804], [5.654282, -0.0, 17.322514], [9.027704, 0.0, 21.996206], [12.207946, 0.0, 26.812613], [12.847648, 1.5035, 17.399741], [16.249694, 1.5035, 22.115431], [19.726402, 1.5035, 26.819431], [15.151298, 0.0, 17.782777], [18.538598, 0.0, 22.488016], [7.441129, 0.0, 27.126184], [7.982711, 1.5035, 17.432408], [11.378, 1.5035, 22.182076], [14.641719, 1.5035, 26.901896], [10.544742, 0.0, 17.575625], [13.948426, 0.0, 22.283608], [17.278318, -0.0, 26.954348], [17.488974, 1.5035, 17.57387], [6.237802, 1.5035, 22.358265], [9.811473, 1.5035, 27.090598], [15.247526, 0.0, 13.979724], [3.980814, 0.0, 18.669319], [7.39822, -0.0, 23.393246], [7.945479, 1.5035, 14.014949], [11.480563, 1.5035, 18.624244], [14.865809, 1.5035, 23.352966], [8.668088, 0.0, 18.680299], [12.085493, 0.0, 23.404226], [9.578739, -0.0, -0.029209], [15.79882, 1.5035, 18.720578], [19.184067, 1.5035, 23.449301], [2.282463, 1.5035, -0.064433], [10.196517, 0.0, 15.799464], [13.663181, 0.0, 20.484859], [17.048425, -0.0, 25.160727], [17.632316, 1.5035, 15.78627], [6.255455, 1.5035, 20.593844], [9.677698, 1.5035, 25.318479], [13.616204, 0.0, 16.912818], [17.001449, 0.0, 21.588686], [5.86979, -0.0, 26.27408], [6.38861, 1.5035, 16.755066], [9.810852, 1.5035, 21.479701], [13.032313, 1.5035, 26.287275]]}}, "run_times": ["r²SCAN relaxation of a strained layer in the DFT code, 2 runs (20 atoms): 19 to 26 s each on 16 vCPUs (AMD EPYC).", "r²SCAN bands and permittivity of a strained layer in the DFT code, 2 runs (20 atoms): 33 to 104 s each on 16 vCPUs (AMD EPYC, Intel Xeon).", "r²SCAN, HSE06, dielectric-dependent hybrid and spin–orbit levels of a strained layer in the DFT code, 2 runs (20 atoms): 35 to 38 s each on 16 vCPUs (AMD EPYC).", "r²SCAN relaxation of the superlattice (120 atoms): 69 s on 16 vCPUs (Intel Xeon)."]}